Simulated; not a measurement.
{"formula": "AlP", "space_group": "P6_3mc", "property": "elastic stiffness", "method": {"name": "r²SCAN, from the stresses under strains of about 1% with the atoms relaxed, at 0 K", "program": "dft", "known_error": "In our tests of r²SCAN on semiconductors and insulators without moments, the bulk modulus was typically 6% from the measured one (167 crystals), and the shear modulus 4%, mostly too high (57)."}, "notes": ["The constants are the independent ones, in Voigt's notation, with x along a and y in the plane of a and b.", "The first three moduli are a polycrystal's, as Hill's means of Reuss's and Voigt's bounds, and they give the sound speeds and the Debye temperature. The hydrostatic bulk modulus is a single crystal's, in the limit of zero pressure. The minimum conductivity is Cahill's estimate of what vibrations alone would carry in the same solid fully disordered, at high temperature, and isn't the crystal's.", "An elastically stable crystal can still have unstable vibrations.", "The remaining notes are on the crystal's structure and ground state.", "The gap in r²SCAN is typically 20 to 30% too narrow, by our tests."], "structure": {"cell": {"a": 3.868, "c": 6.35}, "sites": [["Al", "2b", "1/3", "2/3", 0], ["P", "2b", "1/3", "2/3", 0.3748]], "relaxed_in": "r²SCAN", "starting_structure": "a calculated one from the Alexandria database"}, "values": {"bulk_modulus_GPa": 90.3, "shear_modulus_GPa": 50.1, "young_modulus_GPa": 127, "poisson_ratio": 0.27, "elastically_stable": true, "elastic_constants_GPa": {"C11": 164, "C12": 61.3, "C13": 43.9, "C33": 186, "C44": 41.1}, "density_g_per_cm3": 2.34, "hydrostatic_bulk_modulus_GPa": 90.3, "bulk_modulus_bounds_GPa": [90.3, 90.3], "shear_modulus_bounds_GPa": [49.2, 51.1], "universal_anisotropy_index": 0.2, "bulk_over_shear_modulus": 1.8, "young_moduli_along_x_y_z_GPa": [137, 137, 169], "linear_compressibilities_along_x_y_z_per_TPa": [3.73, 3.73, 3.62], "longitudinal_sound_speed_km_per_s": 8.2, "transverse_sound_speed_km_per_s": 4.63, "mean_sound_speed_km_per_s": 5.15, "debye_temperature_K": 559, "minimum_lattice_thermal_conductivity_W_per_m_K": 1.3}, "measured": ["Measured on AlP (F-43m): Debye temperature 687 K (300 K).", "Measured on AlP (F-43m): bulk modulus 95 GPa.", "Measured on AlP (cubic, F-43m): density 2.4 g/cm³ (300 K).", "Measured on AlP (F-43m): density 2.424 g/cm³."], "ground_state": {"method": "r²SCAN", "program": "dft", "energy_above_hull_meV_per_atom": 5, "magnetic_order": "none"}, "notes_on_the_results": {"notes": ["The remaining notes are on the crystal's structure and ground state.", "The crystal lies 5 meV per atom above another structure of this formula, a measured one (COD 9008831) in space group F-43m."]}, "run_times": {"this_property": ["r²SCAN relaxation in a fixed cell for the elastic constants, 4 runs (4 atoms, 320 k-points, 3 steps): 6 to 18 s each on 4 vCPUs (AMD EPYC), summing to 52 s."]}}